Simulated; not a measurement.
{"formula": "BaSrAuAl", "space_group": "R3m", "property": "magnetic moments under pressure", "method": {"name": "r²SCAN+rVV10, from cells of slightly less and more volume with the shape and atoms relaxed, at 0 K", "program": "dft", "known_error": "In our tests of r²SCAN on three strongly magnetic metals, the net moment's fall with pressure was within 12% of the measured one in two of them, but three times too small in YFe₂, and in 29 crystals whose d ln m/d ln V was 1 or more, another meta-GGA found no magnetic order in half, and typically differed by a factor of two in the rest."}, "notes": ["Its molecules, chains or layers are only weakly bound to one another, so the modulus, and any slope per GPa, is rough.", "The values leave out spin–orbit coupling.", "The remaining notes are on the crystal's structure and ground state.", "r²SCAN+rVV10 can give a metal moments that are too large, or that the real one lacks, and can choose the wrong order."], "caution": "The crystal's structure or ground state is in some doubt; see the notes after the results.", "structure": {"cell": {"a": 4.526, "c": 25.309}, "sites": [["Ba", "3a", 0, 0, 0], ["Sr", "3a", 0, 0, 0.1723], ["Au", "3a", 0, 0, 0.4249], ["Al", "3a", 0, 0, 0.7567]], "relaxed_in": "r²SCAN+rVV10", "starting_structure": "a calculated one from the Alexandria database"}, "values": {"log_moment_slope_with_log_volume": -3.09, "hydrostatic_bulk_modulus_GPa": 17.6}, "ground_state": {"method": "r²SCAN+rVV10", "program": "dft", "energy_above_hull_meV_per_atom": 64, "magnetic_order": "ferromagnetic", "kind_of_order_is_decided_in_this_method": false}, "notes_on_the_results": {"notes": ["With 2% less and more volume (steps of 0.02 in ln V), and the shape and atoms relaxed, in the same magnetic order, the pressure changes by +0.36 and −0.34 GPa, which is a bulk modulus of 17.6 GPa. Each 1% of volume changes a by 0.19% and c by 0.61%.", "The integral of the spin density's size, which is 0.25 μB per atom, changes by +7.30% when squeezed and by −5.07% when stretched, so d ln m/d ln V is −3.09. The net moment changes by +0.105 and −0.074 μB per formula unit.", "The remaining notes are on the crystal's structure and ground state.", "The magnetic order is undecided, since no order with opposed spins was tried."]}, "run_times": {"this_property": ["r²SCAN+rVV10 relaxation in a fixed cell, 7 runs (4 atoms, 1,728 k-points, spin-polarised): from 40 s (1 step) to 3.1 min (4 steps) on 16 vCPUs (Intel Xeon), summing to 10 min."]}}